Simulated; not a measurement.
{"material": "InSb/CdSe₀.₃₁₂₅Te₀.₆₈₇₅ on InSb(110)", "family": "junctions between semiconductors of different families", "design": {"substrate": "InSb", "face": "110", "first": "InSb", "second": "CdSe0.3125Te0.6875"}, "junction": "InSb/CdSe₀.₃₁₂₅Te₀.₆₈₇₅ on InSb(110)", "substrate": "InSb", "face": "110", "method": "VASP. Each layer is strained to the substrate's lattice and relaxed in r²SCAN+rVV10. Its band edges are HSE06's, plus the shift that spin–orbit coupling gives the valence edge in r²SCAN. A superlattice of the two, relaxed in r²SCAN, lines them up. An alloy's conduction edge is the centre of its lowest unfolded valley. Its valence edge comes from the centre of its cell's three top levels, split again by the standard three-band formula, with its parents' calculated splitting under this strain and the cell's own strength of spin–orbit coupling.", "check_against_measurements": {"summary": "Against 14 measured junctions between families, the barrier for holes missed by 0.38 eV on average and by up to 0.75. Ten have germanium or its tin alloy as one side, six of them from one laboratory, and all ten steps came out too large in size. Only two join a III–V to a II–VI, and both came out about 0.2 eV too small. The other two, with silicon and copper chloride, came out 0.6 eV too small, and silicon-rich layers were left out of these rules after that was seen. Ten were measured on (001), where the offset depends on the interface's make-up, and all were calculated on (110). Barriers for electrons missed by 0.34 on average, their changes were no better than predicting none, and the gaps weren't scored.", "properties": {"barrier for holes": {"bar": "missed, with values 0.38 eV off on average against a bar of 0.34, though its error in a change is 0.17 where predicting no change has 0.49", "least_change_taken_as_resolved": "0.65 eV"}}, "failed": {"barrier for electrons": "an error in a change of 0.34 eV, against a bar of 0.17 and 0.33 for predicting no change"}}, "limits": "The atoms are at rest and the interfaces abrupt. Each layer is taken as coherent and uniform, whether or not it could be grown so. This method's gaps are mostly too small, by up to about 0.3 eV in cubic III–V compounds, 0.5 in cubic II–VI ones and 0.9 in ZnO, so it can close a narrow gap that is really open. Real interfaces between families mix and dope each other, which is left out. Against the centre of the top levels in cells of 256 atoms, in r²SCAN without spin–orbit coupling, an alloy's valence edge was mostly within 0.04 eV, but up to 0.12 too low in alloys of very unlike anions, whose highest, partly localised level lay up to 0.18 above it. The small cell also mixes the valleys, so the conduction edge can lie 0.3 eV above the cell's lowest level, and is then uncertain by about 0.1.", "definition": "A barrier is the step in energy that a carrier meets in passing from the first layer into the second, as the mean of the superlattice's two interfaces. For electrons it is the second layer's conduction edge less the first's, and for holes the first layer's valence edge less the second's.", "barriers_eV": {"HSE06": {"electrons": 0.117, "holes": 0.736}, "HSE06 with spin–orbit coupling": {"electrons": 0.117, "holes": 0.786}}, "alignment_as_calculated": "of type I, with both carriers in the first layer, though its smaller barrier is near enough to zero for the method's error to change the type", "first_layer": {"material": "InSb", "cell": "four atoms", "unstrained_a_by_Vegards_law_A": 6.527, "mean_strain_in_plane_percent": 0.0, "strain_along_growth_axis_percent": 0.0, "mean_tensile_stress_in_plane_GPa": 0.0, "mean_bond_lengths_A": {"In–Sb": 2.826}, "band_gap_eV": {"HSE06": 0.308, "HSE06 with spin–orbit coupling": 0.077}, "HSE06_valleys_above_conduction_edge_eV": {"Γ": [-0.0], "L": [0.74, 0.74, 0.74, 0.74], "Δ": [1.42, 1.42, 1.42], "X": [1.55, 1.55, 1.55]}, "r2SCAN_splitting_of_top_two_valence_bands_eV": 0.0, "structure_before_relaxing": {"cell_A": [[4.615, 0.0, 0.0], [0.0, 6.527, 0.0], [0.0, 0.0, 4.615]], "symbols": ["In", "Sb", "In", "Sb"], "positions_A": [[0.0, 0.0, 1.154], [0.0, 1.632, 3.461], [2.308, 3.264, 3.461], [2.308, 4.895, 1.154]]}, "structure_after_relaxing": {"cell_A": [[4.615, 0.0, 0.0], [0.0, 6.527, 0.0], [0.0, 0.0, 4.615]], "symbols": ["In", "Sb", "In", "Sb"], "positions_A": [[0.0, 0.0, 1.154], [0.0, 1.632, 3.461], [2.308, 3.264, 3.461], [2.308, 4.895, 1.154]]}}, "second_layer": {"material": "CdSe0.3125Te0.6875", "cell": "one special quasirandom structure of 32 atoms", "unstrained_a_by_Vegards_law_A": 6.399, "mean_strain_in_plane_percent": 2.0, "strain_along_growth_axis_percent": -1.86, "mean_tensile_stress_in_plane_GPa": 1.4, "mean_bond_lengths_A": {"Cd–Se": 2.698, "Cd–Te": 2.836}, "band_gap_eV": {"HSE06": 1.161, "HSE06 with spin–orbit coupling": 0.981}, "HSE06_valleys_above_conduction_edge_eV": {"Γ": [0.0], "L": [1.25, 1.25, 1.49, 1.51], "X": [2.12, 2.13, 2.03], "Δ": [2.18, 2.19, 2.11]}, "splitting_of_top_two_valence_bands_from_its_parents_under_this_strain_eV": 0.136, "small_cells_own_highest_level_above_the_valence_edge_eV": 0.019, "structure_before_relaxing": {"cell_A": [[9.231, 0.0, 0.0], [0.0, 13.054, 0.0], [0.0, 0.0, 8.943]], "symbols": ["Cd", "Se", "Cd", "Se", "Cd", "Te", "Cd", "Te", "Cd", "Te", "Cd", "Te", "Cd", "Te", "Cd", "Te", "Cd", "Te", "Cd", "Se", "Cd", "Te", "Cd", "Se", "Cd", "Se", "Cd", "Te", "Cd", "Te", "Cd", "Te"], "positions_A": [[0.0, 0.0, 1.118], [0.0, 1.632, 3.353], [2.308, 3.264, 3.353], [2.308, 4.895, 1.118], [0.0, 0.0, 5.589], [0.0, 1.632, 7.825], [2.308, 3.264, 7.825], [2.308, 4.895, 5.589], [0.0, 6.527, 1.118], [0.0, 8.159, 3.353], [2.308, 9.79, 3.353], [2.308, 11.422, 1.118], [0.0, 6.527, 5.589], [0.0, 8.159, 7.825], [2.308, 9.79, 7.825], [2.308, 11.422, 5.589], [4.615, 0.0, 1.118], [4.615, 1.632, 3.353], [6.923, 3.264, 3.353], [6.923, 4.895, 1.118], [4.615, 0.0, 5.589], [4.615, 1.632, 7.825], [6.923, 3.264, 7.825], [6.923, 4.895, 5.589], [4.615, 6.527, 1.118], [4.615, 8.159, 3.353], [6.923, 9.79, 3.353], [6.923, 11.422, 1.118], [4.615, 6.527, 5.589], [4.615, 8.159, 7.825], [6.923, 9.79, 7.825], [6.923, 11.422, 5.589]]}, "structure_after_relaxing": {"cell_A": [[9.231, 0.0, 0.0], [0.0, 13.054, 0.0], [0.0, 0.0, 8.881]], "symbols": ["Cd", "Se", "Cd", "Se", "Cd", "Te", "Cd", "Te", "Cd", "Te", "Cd", "Te", "Cd", "Te", "Cd", "Te", "Cd", "Te", "Cd", "Se", "Cd", "Te", "Cd", "Se", "Cd", "Se", "Cd", "Te", "Cd", "Te", "Cd", "Te"], "positions_A": [[-0.008, 0.076, 1.21], [-0.023, 1.743, 3.316], [2.211, 3.244, 3.244], [2.315, 4.927, 1.154], [0.001, 0.098, 5.449], [-0.018, 1.742, 7.784], [2.315, 3.358, 7.869], [2.313, 4.926, 5.518], [-0.0, 6.327, 1.123], [-0.012, 8.112, 3.31], [2.411, 9.626, 3.332], [2.298, 11.44, 1.145], [-0.103, 6.408, 5.543], [-0.012, 8.092, 7.795], [2.302, 9.734, 7.768], [2.298, 11.445, 5.514], [4.622, 0.0, 1.112], [4.631, 1.751, 3.316], [7.01, 3.327, 3.32], [6.92, 4.921, 1.147], [4.613, 0.024, 5.547], [4.637, 1.749, 7.784], [6.919, 3.438, 7.78], [6.912, 4.904, 5.514], [4.623, 6.394, 1.202], [4.63, 8.081, 3.306], [6.821, 9.646, 3.321], [6.934, 11.447, 1.148], [4.711, 6.474, 5.453], [4.632, 8.09, 7.789], [6.933, 9.759, 7.779], [6.932, 11.449, 5.513]]}}, "superlattice_before_relaxing": {"cell_A": [[9.231, 0.0, 0.0], [0.0, 13.054, 0.0], [0.0, 0.0, 36.224]], "symbols": ["In", "Sb", "In", "Sb", "In", "Sb", "In", "Sb", "In", "Sb", "In", "Sb", "In", "Sb", "In", "Sb", "In", "Sb", "In", "Sb", "In", "Sb", "In", "Sb", "In", "Sb", "In", "Sb", "In", "Sb", "In", "Sb", "In", "Sb", "In", "Sb", "In", "Sb", "In", "Sb", "In", "Sb", "In", "Sb", "In", "Sb", "In", "Sb", "In", "Sb", "In", "Sb", "In", "Sb", "In", "Sb", "In", "Sb", "In", "Sb", "In", "Sb", "In", "Sb", "Cd", "Se", "Cd", "Se", "Cd", "Te", "Cd", "Te", "Cd", "Te", "Cd", "Te", "Cd", "Te", "Cd", "Te", "Cd", "Te", "Cd", "Se", "Cd", "Te", "Cd", "Se", "Cd", "Se", "Cd", "Te", "Cd", "Te", "Cd", "Te", "Cd", "Se", "Cd", "Se", "Cd", "Te", "Cd", "Te", "Cd", "Te", "Cd", "Te", "Cd", "Te", "Cd", "Te", "Cd", "Te", "Cd", "Se", "Cd", "Te", "Cd", "Se", "Cd", "Se", "Cd", "Te", "Cd", "Te", "Cd", "Te"], "positions_A": [[0.0, 0.0, 1.154], [0.0, 1.632, 3.461], [2.308, 3.264, 3.461], [2.308, 4.895, 1.154], [0.0, 0.0, 5.769], [0.0, 1.632, 8.077], [2.308, 3.264, 8.077], [2.308, 4.895, 5.769], [0.0, 0.0, 10.384], [0.0, 1.632, 12.692], [2.308, 3.264, 12.692], [2.308, 4.895, 10.384], [0.0, 0.0, 15.0], [0.0, 1.632, 17.307], [2.308, 3.264, 17.307], [2.308, 4.895, 15.0], [0.0, 6.527, 1.154], [0.0, 8.159, 3.461], [2.308, 9.79, 3.461], [2.308, 11.422, 1.154], [0.0, 6.527, 5.769], [0.0, 8.159, 8.077], [2.308, 9.79, 8.077], [2.308, 11.422, 5.769], [0.0, 6.527, 10.384], [0.0, 8.159, 12.692], [2.308, 9.79, 12.692], [2.308, 11.422, 10.384], [0.0, 6.527, 15.0], [0.0, 8.159, 17.307], [2.308, 9.79, 17.307], [2.308, 11.422, 15.0], [4.615, 0.0, 1.154], [4.615, 1.632, 3.461], [6.923, 3.264, 3.461], [6.923, 4.895, 1.154], [4.615, 0.0, 5.769], [4.615, 1.632, 8.077], [6.923, 3.264, 8.077], [6.923, 4.895, 5.769], [4.615, 0.0, 10.384], [4.615, 1.632, 12.692], [6.923, 3.264, 12.692], [6.923, 4.895, 10.384], [4.615, 0.0, 15.0], [4.615, 1.632, 17.307], [6.923, 3.264, 17.307], [6.923, 4.895, 15.0], [4.615, 6.527, 1.154], [4.615, 8.159, 3.461], [6.923, 9.79, 3.461], [6.923, 11.422, 1.154], [4.615, 6.527, 5.769], [4.615, 8.159, 8.077], [6.923, 9.79, 8.077], [6.923, 11.422, 5.769], [4.615, 6.527, 10.384], [4.615, 8.159, 12.692], [6.923, 9.79, 12.692], [6.923, 11.422, 10.384], [4.615, 6.527, 15.0], [4.615, 8.159, 17.307], [6.923, 9.79, 17.307], [6.923, 11.422, 15.0], [9.223, 0.076, 19.671], [9.208, 1.743, 21.777], [2.211, 3.244, 21.705], [2.315, 4.927, 19.615], [0.001, 0.098, 23.91], [9.212, 1.742, 26.245], [2.315, 3.358, 26.33], [2.313, 4.926, 23.979], [9.23, 6.327, 19.584], [9.218, 8.112, 21.771], [2.411, 9.626, 21.793], [2.298, 11.44, 19.606], [9.128, 6.408, 24.004], [9.218, 8.092, 26.256], [2.302, 9.734, 26.229], [2.298, 11.445, 23.975], [4.622, 0.0, 19.573], [4.631, 1.751, 21.777], [7.01, 3.327, 21.781], [6.92, 4.921, 19.608], [4.613, 0.024, 24.008], [4.637, 1.749, 26.245], [6.919, 3.438, 26.241], [6.912, 4.904, 23.975], [4.623, 6.394, 19.663], [4.63, 8.081, 21.768], [6.821, 9.646, 21.782], [6.934, 11.447, 19.609], [4.711, 6.474, 23.914], [4.632, 8.09, 26.25], [6.933, 9.759, 26.24], [6.932, 11.449, 23.975], [9.223, 0.076, 28.553], [9.208, 1.743, 30.659], [2.211, 3.244, 30.586], [2.315, 4.927, 28.496], [0.001, 0.098, 32.792], [9.212, 1.742, 35.126], [2.315, 3.358, 35.212], [2.313, 4.926, 32.86], [9.23, 6.327, 28.466], [9.218, 8.112, 30.652], [2.411, 9.626, 30.674], [2.298, 11.44, 28.488], [9.128, 6.408, 32.886], [9.218, 8.092, 35.137], [2.302, 9.734, 35.11], [2.298, 11.445, 32.856], [4.622, 0.0, 28.454], [4.631, 1.751, 30.658], [7.01, 3.327, 30.663], [6.92, 4.921, 28.489], [4.613, 0.024, 32.889], [4.637, 1.749, 35.127], [6.919, 3.438, 35.122], [6.912, 4.904, 32.856], [4.623, 6.394, 28.544], [4.63, 8.081, 30.649], [6.821, 9.646, 30.663], [6.934, 11.447, 28.49], [4.711, 6.474, 32.796], [4.632, 8.09, 35.132], [6.933, 9.759, 35.121], [6.932, 11.449, 32.856]]}, "superlattice_after_relaxing": {"cell_A": [[9.231, 0.0, 0.0], [0.0, 13.054, 0.0], [0.0, 0.0, 36.224]], "symbols": ["In", "Sb", "In", "Sb", "In", "Sb", "In", "Sb", "In", "Sb", "In", "Sb", "In", "Sb", "In", "Sb", "In", "Sb", "In", "Sb", "In", "Sb", "In", "Sb", "In", "Sb", "In", "Sb", "In", "Sb", "In", "Sb", "In", "Sb", "In", "Sb", "In", "Sb", "In", "Sb", "In", "Sb", "In", "Sb", "In", "Sb", "In", "Sb", "In", "Sb", "In", "Sb", "In", "Sb", "In", "Sb", "In", "Sb", "In", "Sb", "In", "Sb", "In", "Sb", "Cd", "Se", "Cd", "Se", "Cd", "Te", "Cd", "Te", "Cd", "Te", "Cd", "Te", "Cd", "Te", "Cd", "Te", "Cd", "Te", "Cd", "Se", "Cd", "Te", "Cd", "Se", "Cd", "Se", "Cd", "Te", "Cd", "Te", "Cd", "Te", "Cd", "Se", "Cd", "Se", "Cd", "Te", "Cd", "Te", "Cd", "Te", "Cd", "Te", "Cd", "Te", "Cd", "Te", "Cd", "Te", "Cd", "Se", "Cd", "Te", "Cd", "Se", "Cd", "Se", "Cd", "Te", "Cd", "Te", "Cd", "Te"], "positions_A": [[-0.003, 0.031, 1.241], [0.004, 1.751, 3.481], [2.308, 3.392, 3.503], [2.307, 4.949, 1.166], [-0.001, 0.113, 5.792], [-0.001, 1.746, 8.104], [2.306, 3.377, 8.127], [2.307, 5.004, 5.819], [-0.001, 0.109, 10.411], [-0.001, 1.72, 12.735], [2.307, 3.352, 12.743], [2.307, 4.998, 10.44], [-0.002, 0.134, 15.081], [0.003, 1.73, 17.412], [2.309, 3.347, 17.302], [2.306, 5.015, 15.025], [-0.003, 6.544, 1.308], [0.002, 8.289, 3.512], [2.307, 9.929, 3.494], [2.309, 11.479, 1.146], [-0.002, 6.631, 5.796], [-0.002, 8.26, 8.1], [2.307, 9.888, 8.114], [2.307, 11.533, 5.817], [-0.002, 6.627, 10.399], [-0.001, 8.285, 12.681], [2.308, 9.914, 12.726], [2.307, 11.533, 10.411], [-0.002, 6.644, 14.964], [0.002, 8.14, 17.326], [2.302, 9.761, 17.231], [2.308, 11.541, 15.042], [4.618, 0.028, 1.287], [4.611, 1.753, 3.509], [6.922, 3.38, 3.468], [6.924, 4.947, 1.126], [4.615, 0.109, 5.805], [4.615, 1.75, 8.102], [6.923, 3.38, 8.113], [6.922, 4.998, 5.791], [4.615, 0.106, 10.392], [4.616, 1.725, 12.701], [6.923, 3.356, 12.75], [6.923, 4.995, 10.437], [4.616, 0.135, 15.03], [4.612, 1.732, 17.344], [6.922, 3.341, 17.332], [6.924, 5.01, 15.045], [4.618, 6.549, 1.263], [4.613, 8.287, 3.486], [6.923, 9.918, 3.511], [6.922, 11.481, 1.178], [4.616, 6.635, 5.784], [4.616, 8.257, 8.103], [6.922, 9.89, 8.119], [6.923, 11.533, 5.823], [4.616, 6.63, 10.416], [4.615, 8.279, 12.714], [6.922, 9.915, 12.722], [6.922, 11.534, 10.412], [4.616, 6.644, 15.015], [4.612, 8.149, 17.389], [6.927, 9.75, 17.217], [6.922, 11.538, 15.037], [9.228, 0.032, 19.625], [9.209, 1.645, 21.781], [2.215, 3.138, 21.656], [2.311, 4.833, 19.546], [0.002, -0.008, 23.9], [9.214, 1.641, 26.223], [2.315, 3.26, 26.277], [2.313, 4.826, 23.924], [9.231, 6.303, 19.433], [9.215, 7.986, 21.722], [2.413, 9.487, 21.771], [2.299, 11.353, 19.609], [9.128, 6.314, 23.976], [9.219, 7.997, 26.229], [2.301, 9.643, 26.192], [2.3, 11.34, 23.928], [4.615, -0.043, 19.476], [4.634, 1.644, 21.748], [7.01, 3.221, 21.765], [6.923, 4.834, 19.586], [4.614, -0.077, 23.985], [4.635, 1.643, 26.226], [6.919, 3.332, 26.206], [6.915, 4.806, 23.948], [4.62, 6.366, 19.555], [4.635, 7.961, 21.752], [6.821, 9.525, 21.74], [6.93, 11.363, 19.575], [4.714, 6.37, 23.903], [4.632, 8.0, 26.224], [6.935, 9.669, 26.2], [6.932, 11.345, 23.921], [9.225, -0.027, 28.524], [9.211, 1.649, 30.621], [2.213, 3.155, 30.535], [2.314, 4.83, 28.443], [-0.0, -0.044, 32.715], [9.209, 1.606, 35.051], [2.307, 3.248, 35.183], [2.31, 4.814, 32.824], [9.232, 6.24, 28.448], [9.22, 7.995, 30.661], [2.415, 9.51, 30.637], [2.3, 11.336, 28.46], [9.13, 6.306, 32.917], [9.216, 8.093, 35.131], [2.308, 9.762, 35.177], [2.298, 11.33, 32.81], [4.622, -0.095, 28.447], [4.631, 1.655, 30.659], [7.011, 3.23, 30.6], [6.921, 4.829, 28.44], [4.614, -0.109, 32.867], [4.638, 1.612, 35.127], [6.924, 3.345, 35.061], [6.917, 4.802, 32.793], [4.62, 6.296, 28.508], [4.631, 7.965, 30.627], [6.821, 9.529, 30.626], [6.934, 11.344, 28.462], [4.71, 6.357, 32.78], [4.633, 8.09, 35.058], [6.925, 9.794, 35.201], [6.932, 11.331, 32.815]]}, "run_times": ["r²SCAN+rVV10 relaxation of a strained layer in VASP, 2 runs (4 to 32 atoms): 134 to 2,937 s each on 16 vCPUs (AMD EPYC).", "r²SCAN and HSE06 levels of a strained layer in VASP, 2 runs (4 to 32 atoms): 279 to 2,985 s each on 16 vCPUs (AMD EPYC).", "r²SCAN levels of a strained layer, without and with spin–orbit coupling, in VASP, 2 runs (4 to 32 atoms): 91 to 1,798 s each on 16 vCPUs (AMD EPYC).", "r²SCAN relaxation of the superlattice in VASP (128 atoms): 4,967 s on 60 vCPUs (AMD EPYC)."]}